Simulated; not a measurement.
{"formula": "AcNF", "space_group": "C2/m", "property": "effective masses", "method": {"name": "r²SCAN without spin–orbit coupling or phonons, as the bare bands' conductivity masses, averaged over each edge's carriers at 300 K", "program": "The DFT code and BoltzTraP2 26.3.1", "known_error": "In our tests against HSE06 with spin–orbit coupling, r²SCAN's mean masses were 8% off for the electrons of 12 semiconductors and 13% off for the holes of nine, which were mostly too light."}, "notes": ["A carrier's mass is the harmonic mean over directions.", "The distance to the next band is the least at one k-point, among the states within 0.1 eV of the edge.", "Coordinates of k are in the reciprocal axes of the conventional cell."], "structure": {"cell": {"a": 7.561, "b": 3.925, "c": 6.845, "beta": 96.1}, "sites": [["Ac", "4i", 0.1476, 0, 0.2151], ["N", "4i", 0.4313, 0, 0.0677], ["F", "4i", 0.1745, 0, 0.607]], "relaxed_in": "r²SCAN", "starting_structure": "a calculated one from the Alexandria database"}, "values": {"electron_mass_mₑ": 0.97, "electron_masses_by_direction_mₑ": {"along b": 0.62, "at 3° from [101]": 1.0, "at 3° from [10−1]": 2.0}, "electron_density_of_states_mass_mₑ": 1.6, "effective_density_of_conduction_states_at_300_K_per_cm3": 5e+19, "conduction_bottom_at": "near k = (0.71, 0, 0.06)", "distance_to_the_next_conduction_band_eV": 1.95, "hole_mass_mₑ": 1.1, "hole_masses_by_direction_mₑ": {"along a": 0.68, "along b": 0.87, "normal to the ab plane": 40}, "hole_density_of_states_mass_mₑ": 2.4, "effective_density_of_valence_states_at_300_K_per_cm3": 9.4e+19, "valence_top_at": "zone-boundary point k = (1, 0, 0)", "distance_to_the_next_valence_band_eV": 0.17}, "ground_state": {"method": "r²SCAN", "program": "dft", "energy_above_hull_meV_per_atom": 53, "magnetic_order": "none"}, "notes_on_the_results": {"notes": ["The remaining notes are on the crystal's structure and ground state.", "At its size, the gap in r²SCAN is typically 20 to 40% too narrow, by our tests, and can be under half the real one."]}, "run_times": {"this_property": ["r²SCAN single point with band energies, 6 runs (6 atoms, 96 k-points): from 11 s (bands at 1 k-point) to 45 s (bands at 291 k-points) on 4 vCPUs (Intel Xeon), summing to 3.4 min.", "BoltzTraP2, band interpolation and Boltzmann transport (6 atoms, 3 bands, 694 irreducible k-points): 10 s on 4 vCPUs (AMD EPYC).", "Together these used 14 vCPU-minutes."]}}